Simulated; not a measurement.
{"series": "β-Hydride elimination from NMe2 in Zr(NMe2)3Z, in the gas", "what_changes": "the ligand Z, which stays", "about": "These values are gathered from the members' own records, and the series may have further members that aren't given here. A pair of members is compared in the methods that have both. The methods disagree on it if two put it in opposite orders, each by more than any stated margin, and it's otherwise too close to tell if one is within that margin. Signs are counted likewise. A percentage is null where the mean size is within the margin. Agreement between methods doesn't show that they're right.", "quantities": [{"quantity": "the reaction's enthalpy at 298 K, in kJ/mol", "methods_and_checks": ["Single points, in Gaussian bases, on PBE0-D3(BJ) structures, with shared vibrational and spin–orbit terms. CCSD(T) is in a triple-zeta basis, with MP2's correction to quadruple zeta. A member may never have been made. The check that follows covers only the members that are marked as within it. On 16 measured enthalpies of reductive elimination (of H2, CH4, SiH4 or a halogen, mostly from groups 13 and 14), ωB97M-V is off by a mean of 11 kJ/mol (3.7%), and passes the marks that were set beforehand."], "members": [{"member": "ZrCp(NMe2)3 (Z = Cp)", "ωB97M-V": 176.2, "PBE0-D3(BJ)": 188.0, "r²SCAN-D4": 183.7, "ωB97M(2)": 179.6, "CCSD(T)": 177.3}, {"member": "Zr(MeCp)(NMe2)3 (Z = MeCp, methylcyclopentadienyl)", "ωB97M-V": 175.6, "PBE0-D3(BJ)": 187.9, "r²SCAN-D4": 183.3, "ωB97M(2)": 179.0, "CCSD(T)": 176.8}, {"member": "Zr(NMe2)4 (Z = NMe2, dimethylamido)", "ωB97M-V": 184.3, "PBE0-D3(BJ)": 198.2, "r²SCAN-D4": 191.7, "ωB97M(2)": 187.3, "CCSD(T)": 184.8}], "agreement": {"margin": 4.0, "all methods": {"on_each_member's_sign": {"agree": 3, "disagree": 0}, "on_each_pair's_order": {"agree": 2, "disagree": 0, "too_close_to_tell": 1}}, "PBE0-D3(BJ) against ωB97M-V": {"on_each_member's_sign": {"agree": 3, "disagree": 0}, "on_each_pair's_order": {"agree": 2, "disagree": 0, "too_close_to_tell": 1}, "mean_difference": 12.7, "mean_absolute_difference_as_percent_of_the_mean_size": 7.1, "mean_absolute_difference_in_changes_between_members_as_percent_of_their_mean_size": 24.1}, "r²SCAN-D4 against ωB97M-V": {"on_each_member's_sign": {"agree": 3, "disagree": 0}, "on_each_pair's_order": {"agree": 2, "disagree": 0, "too_close_to_tell": 1}, "mean_difference": 7.53, "mean_absolute_difference_as_percent_of_the_mean_size": 4.2, "mean_absolute_difference_in_changes_between_members_as_percent_of_their_mean_size": 3.4}, "ωB97M(2) against ωB97M-V": {"on_each_member's_sign": {"agree": 3, "disagree": 0}, "on_each_pair's_order": {"agree": 2, "disagree": 0, "too_close_to_tell": 1}, "mean_difference": 3.27, "mean_absolute_difference_as_percent_of_the_mean_size": 1.8, "mean_absolute_difference_in_changes_between_members_as_percent_of_their_mean_size": 4.6}, "CCSD(T) against ωB97M-V": {"on_each_member's_sign": {"agree": 3, "disagree": 0}, "on_each_pair's_order": {"agree": 2, "disagree": 0, "too_close_to_tell": 1}, "mean_difference": 0.933, "mean_absolute_difference_as_percent_of_the_mean_size": 0.5, "mean_absolute_difference_in_changes_between_members_as_percent_of_their_mean_size": 8.0}}}, {"quantity": "the saddle point's enthalpy over the separate reactants at 298 K, in kJ/mol", "methods_and_checks": ["Single points, in Gaussian bases, on PBE0-D3(BJ) structures, with shared vibrational and spin–orbit terms. CCSD(T) is in a triple-zeta basis, with MP2's correction to quadruple zeta. A member may never have been made. The check that follows covers only the members that are marked as within it. A check on 9 measured activation energies (of β-hydride elimination from alkyls of B, Al and Ga, and of the decay of SiH4, Si2H6 and GeH4) missed its marks, as only 5 gave a saddle in PBE0. With ωB97M-V added for such saddles, 9 of the same cases give one, and ωB97M-V is off by a mean of 10 kJ/mol (6.3%), and most on Si2H6, whose saddle lies under its products. Its changes between like molecules are 83% off, and too few are clear for a verdict."], "members": [{"member": "ZrCp(NMe2)3 (Z = Cp)", "ωB97M-V": 181.8, "PBE0-D3(BJ)": 193.6, "r²SCAN-D4": 184.5, "ωB97M(2)": 184.4, "CCSD(T)": 181.4}, {"member": "Zr(MeCp)(NMe2)3 (Z = MeCp, methylcyclopentadienyl)", "note": "In enthalpy the saddle lies below the separate products, so parting those takes more than this barrier.", "ωB97M-V": 174.4, "PBE0-D3(BJ)": 190.2, "r²SCAN-D4": 181.3, "ωB97M(2)": 177.1, "CCSD(T)": 174.0}, {"member": "Zr(NMe2)4 (Z = NMe2, dimethylamido)", "note": "In enthalpy the saddle lies below the separate products, so parting those takes more than this barrier.", "ωB97M-V": 165.4, "PBE0-D3(BJ)": 176.5, "r²SCAN-D4": 167.8, "ωB97M(2)": 168.4, "CCSD(T)": 165.2}], "agreement": {"margin": 4.0, "all methods": {"on_each_member's_sign": {"agree": 3, "disagree": 0}, "on_each_pair's_order": {"agree": 2, "disagree": 0, "too_close_to_tell": 1}}, "PBE0-D3(BJ) against ωB97M-V": {"on_each_member's_sign": {"agree": 3, "disagree": 0}, "on_each_pair's_order": {"agree": 2, "disagree": 0, "too_close_to_tell": 1}, "mean_difference": 12.9, "mean_absolute_difference_as_percent_of_the_mean_size": 7.4, "mean_absolute_difference_in_changes_between_members_as_percent_of_their_mean_size": 28.7}, "r²SCAN-D4 against ωB97M-V": {"on_each_member's_sign": {"agree": 3, "disagree": 0}, "on_each_pair's_order": {"agree": 2, "disagree": 0, "too_close_to_tell": 1}, "mean_difference": 4.0, "mean_absolute_difference_as_percent_of_the_mean_size": 2.3, "mean_absolute_difference_in_changes_between_members_as_percent_of_their_mean_size": 27.4}, "ωB97M(2) against ωB97M-V": {"on_each_member's_sign": {"agree": 3, "disagree": 0}, "on_each_pair's_order": {"agree": 3, "disagree": 0}, "mean_difference": 2.77, "mean_absolute_difference_as_percent_of_the_mean_size": 1.6, "mean_absolute_difference_in_changes_between_members_as_percent_of_their_mean_size": 2.4}, "CCSD(T) against ωB97M-V": {"on_each_member's_sign": {"agree": 3, "disagree": 0}, "on_each_pair's_order": {"agree": 3, "disagree": 0}, "mean_difference": -0.333, "mean_absolute_difference_as_percent_of_the_mean_size": 0.2, "mean_absolute_difference_in_changes_between_members_as_percent_of_their_mean_size": 1.2}}}]}